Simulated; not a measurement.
{"material": "amorphous LuTbO₃ on GaN", "family": "amorphous insulators on GaN and silicon carbide", "design": {"channel": "GaN", "host": "Tb", "guest": "Lu", "share": 0.5, "nitrogen": 0}, "what": "one periodic stack of partly crystallised LuTbO₃ and GaN(0001), with two interfaces", "formula": "Ga120Lu21Tb21H18N120O72", "method": "Quenched from the melt with the learned potential PET-MAD, and partly relaxed in r²SCAN (our DFT code) with the channel's inner planes held. The barriers use this stack's line-up, HSE06 edges for the channel, and dielectric-dependent PBE0 edges for the vibrating glass. The channel is two mirrored halves, whose backs are capped with hydrogen and face each other across a gap.", "check_against_measurements": {"summary": "Barriers for holes were compared with 18 photoemission values from three groups, mostly of simple oxides on GaN. A change of insulator within one group's values was 0.63 eV off, against 1.03 eV for predicting no change, but among the metal oxides alone it was hardly better than predicting no change. Barriers for electrons failed the same check (1.6 eV off, no better than no change), and oxynitrides, the interface's own dipole and the other properties are unchecked.", "properties": {"barrier for holes": {"bar": "missed, with an error in a change of 0.63 eV, where 0.5 was allowed and predicting no change gives 1.03", "least_change_taken_as_resolved": "0.65 eV"}}, "failed": {"barrier for electrons": "an error in a change of 1.63 eV, against a bar of 0.50 and 1.60 for predicting no change"}}, "known_limit": "Against 12 measured cases on GaN and SiC, ten of this method's conduction edges were within about 0.8 eV, as often high as low. MgO's was about 3 eV too low, and that of an oxide of Al and Ti 1.5 eV too high. So a change in the barrier for electrons between insulators was no better than predicting none. Where our DFT code holds a lanthanide's 4f shell in the core, it uses pslibrary's PAW files with an added f projector. That projector was set by agreement with VASP, so a repeat in VASP isn't wholly independent.", "caveats": ["The learned potential treated Tb as Y. DFT has Tb with its 4f shell in the core, so the edges leave out any 4f levels.", "By our own rule, a cell is partly crystallised if its cations' strongest Bragg peak is over half a perfect crystal's. Glassy ones have 0.15 to 0.4 of it, and some lie between.", "The hybrid's gaps of these glasses can miss those of real films by about 2 eV either way. Silica's is 9.9 eV against a measured 8.9 (Afanas'ev and Stesmans, 2000), and MgO's barriers on GaN are 2.3 eV for holes and 0.1 for electrons, against a measured 1.2 and 2.8 (Supardan and colleagues, 2019)."], "quench_ps": 13.8, "partly_crystallised": true, "strongest_bragg_peak_of_the_cations": 0.609, "barriers_ev": {"electrons": 0.834, "holes": 1.549}, "r2scan_gap_at_one_k_point_ev": 2.046, "largest_force_left_ev_angstrom": 0.075, "structure_from_learned_potential": {"lattice_angstrom": [[9.567, 5.524, 0.0], [-9.567, 5.524, 0.0], [0.0, 0.0, 45.349]], "sites_fractional": [["Ga", 0.9975, 0.5051, 0.6178], ["Ga", 0.169, 0.8394, 0.6179], ["Ga", 0.0033, 0.0046, 0.6182], ["Ga", 0.168, 0.3406, 0.6189], ["Ga", 0.3327, 0.6701, 0.6083], ["Ga", 0.3356, 0.1704, 0.6214], ["Ga", 0.5049, 0.5032, 0.6209], ["Ga", 0.6676, 0.8355, 0.6186], ["Ga", 0.5044, 0.0058, 0.6177], ["Ga", 0.6699, 0.3344, 0.6212], ["Ga", 0.8334, 0.6736, 0.6181], ["Ga", 0.8432, 0.1757, 0.6197], ["N", 0.1663, 0.6711, 0.6031], ["N", 0.3367, 0.0063, 0.6048], ["N", 0.1716, 0.1741, 0.6053], ["N", 0.3381, 0.5041, 0.6046], ["N", 0.5018, 0.8372, 0.6035], ["N", 0.502, 0.3356, 0.6063], ["N", 0.6644, 0.6684, 0.6042], ["N", 0.8342, 0.004, 0.605], ["N", 0.6731, 0.1711, 0.6048], ["N", 0.8297, 0.503, 0.6047], ["N", 0.0035, 0.8387, 0.6036], ["N", 0.0043, 0.3418, 0.6039], ["Ga", 0.1639, 0.667, 0.5598], ["Ga", 0.3337, 0.0016, 0.5617], ["Ga", 0.1679, 0.1672, 0.562], ["Ga", 0.3343, 0.4976, 0.5606], ["Ga", 0.503, 0.8363, 0.56], ["Ga", 0.5005, 0.3331, 0.5627], ["Ga", 0.6661, 0.6663, 0.5616], ["Ga", 0.8338, 0.001, 0.5618], ["Ga", 0.6686, 0.1685, 0.5619], ["Ga", 0.8316, 0.4998, 0.5618], ["Ga", 1.0, 0.834, 0.5611], ["Ga", 0.0002, 0.3339, 0.5613], ["N", 0.0, 0.5, 0.5473], ["N", 0.1667, 0.8333, 0.5473], ["N", 0.0, 0.0, 0.5473], ["N", 0.1667, 0.3333, 0.5473], ["N", 0.3333, 0.6667, 0.5473], ["N", 0.3333, 0.1667, 0.5473], ["N", 0.5, 0.5, 0.5473], ["N", 0.6667, 0.8333, 0.5473], ["N", 0.5, 0.0, 0.5473], ["N", 0.6667, 0.3333, 0.5473], ["N", 0.8333, 0.6667, 0.5473], ["N", 0.8333, 0.1667, 0.5473], ["Ga", 0.0, 0.5, 0.5042], ["Ga", 0.1667, 0.8333, 0.5042], ["Ga", 0.0, 0.0, 0.5042], ["Ga", 0.1667, 0.3333, 0.5042], ["Ga", 0.3333, 0.6667, 0.5042], ["Ga", 0.3333, 0.1667, 0.5042], ["Ga", 0.5, 0.5, 0.5042], ["Ga", 0.6667, 0.8333, 0.5042], ["Ga", 0.5, 0.0, 0.5042], ["Ga", 0.6667, 0.3333, 0.5042], ["Ga", 0.8333, 0.6667, 0.5042], ["Ga", 0.8333, 0.1667, 0.5042], ["N", 0.1667, 0.6667, 0.49], ["N", 0.3333, 1.0, 0.49], ["N", 0.1667, 0.1667, 0.49], ["N", 0.3333, 0.5, 0.49], ["N", 0.5, 0.8333, 0.49], ["N", 0.5, 0.3333, 0.49], ["N", 0.6667, 0.6667, 0.49], ["N", 0.8333, 1.0, 0.49], ["N", 0.6667, 0.1667, 0.49], ["N", 0.8333, 0.5, 0.49], ["N", 0.0, 0.8333, 0.49], ["N", 1.0, 0.3333, 0.49], ["Ga", 0.1667, 0.6667, 0.4469], ["Ga", 0.3333, 1.0, 0.4469], ["Ga", 0.1667, 0.1667, 0.4469], ["Ga", 0.3333, 0.5, 0.4469], ["Ga", 0.5, 0.8333, 0.4469], ["Ga", 0.5, 0.3333, 0.4469], ["Ga", 0.6667, 0.6667, 0.4469], ["Ga", 0.8333, 1.0, 0.4469], ["Ga", 0.6667, 0.1667, 0.4469], ["Ga", 0.8333, 0.5, 0.4469], ["Ga", 0.0, 0.8333, 0.4469], ["Ga", 1.0, 0.3333, 0.4469], ["N", 0.0, 0.5, 0.4328], ["N", 0.1667, 0.8333, 0.4328], ["N", 0.0, 0.0, 0.4328], ["N", 0.1667, 0.3333, 0.4328], ["N", 0.3333, 0.6667, 0.4328], ["N", 0.3333, 0.1667, 0.4328], ["N", 0.5, 0.5, 0.4328], ["N", 0.6667, 0.8333, 0.4328], ["N", 0.5, 0.0, 0.4328], ["N", 0.6667, 0.3333, 0.4328], ["N", 0.8333, 0.6667, 0.4328], ["N", 0.8333, 0.1667, 0.4328], ["Ga", 0.0, 0.5, 0.3896], ["Ga", 0.1667, 0.8333, 0.3896], ["Ga", 0.0, 0.0, 0.3896], ["Ga", 0.1667, 0.3333, 0.3896], ["Ga", 0.3333, 0.6667, 0.3896], ["Ga", 0.3333, 0.1667, 0.3896], ["Ga", 0.5, 0.5, 0.3896], ["Ga", 0.6667, 0.8333, 0.3896], ["Ga", 0.5, 0.0, 0.3896], ["Ga", 0.6667, 0.3333, 0.3896], ["Ga", 0.8333, 0.6667, 0.3896], ["Ga", 0.8333, 0.1667, 0.3896], ["N", 0.1667, 0.6667, 0.3755], ["N", 0.3333, 1.0, 0.3755], ["N", 0.1667, 0.1667, 0.3755], ["N", 0.3333, 0.5, 0.3755], ["N", 0.5, 0.8333, 0.3755], ["N", 0.5, 0.3333, 0.3755], ["N", 0.6667, 0.6667, 0.3755], ["N", 0.8333, 1.0, 0.3755], ["N", 0.6667, 0.1667, 0.3755], ["N", 0.8333, 0.5, 0.3755], ["N", 0.0, 0.8333, 0.3755], ["N", 1.0, 0.3333, 0.3755], ["H", 0.3333, 1.0, 0.353], ["H", 0.1667, 0.1667, 0.353], ["H", 0.3333, 0.5, 0.353], ["H", 0.5, 0.8333, 0.353], ["H", 0.6667, 0.6667, 0.353], ["H", 0.6667, 0.1667, 0.353], ["H", 0.8333, 0.5, 0.353], ["H", 0.0, 0.8333, 0.353], ["H", 1.0, 0.3333, 0.353], ["Ga", 0.0013, 0.4987, 0.0002], ["Ga", 0.1683, 0.8334, 0.9999], ["Ga", 0.0019, 0.9995, 0.0011], ["Ga", 0.1684, 0.3315, 0.0013], ["Ga", 0.3332, 0.6642, 0.9991], ["Ga", 0.3349, 0.1632, 0.9991], ["Ga", 0.5008, 0.4983, 0.9989], ["Ga", 0.6681, 0.8332, 0.0006], ["Ga", 0.4994, 0.9981, 0.0007], ["Ga", 0.6673, 0.331, 0.9992], ["Ga", 0.834, 0.665, 0.9995], ["Ga", 0.8338, 0.1659, 0.0003], ["N", 0.1677, 0.6656, 0.0137], ["N", 0.3334, 0.998, 0.0147], ["N", 0.1695, 0.1653, 0.0146], ["N", 0.3359, 0.4994, 0.0142], ["N", 0.4996, 0.8304, 0.014], ["N", 0.5008, 0.3319, 0.0132], ["N", 0.6678, 0.6656, 0.0137], ["N", 0.8342, 0.9997, 0.0144], ["N", 0.6663, 0.1656, 0.0143], ["N", 0.8342, 0.4988, 0.0137], ["N", 0.0001, 0.8308, 0.0141], ["N", 0.0007, 0.3324, 0.0143], ["Ga", 0.1671, 0.6667, 0.0569], ["Ga", 0.3333, 0.9999, 0.0573], ["Ga", 0.1675, 0.1665, 0.0573], ["Ga", 0.3342, 0.5003, 0.057], ["Ga", 0.4997, 0.8327, 0.057], ["Ga", 0.5, 0.3331, 0.0566], ["Ga", 0.6668, 0.6663, 0.0569], ["Ga", 0.8335, 0.0001, 0.0573], ["Ga", 0.6666, 0.1668, 0.0571], ["Ga", 0.8334, 0.4998, 0.0569], ["Ga", 0.0001, 0.8327, 0.0571], ["Ga", 0.0, 0.3333, 0.0573], ["N", 0.0, 0.5, 0.0714], ["N", 0.1667, 0.8333, 0.0714], ["N", 0.0, 0.0, 0.0714], ["N", 0.1667, 0.3333, 0.0714], ["N", 0.3333, 0.6667, 0.0714], ["N", 0.3333, 0.1667, 0.0714], ["N", 0.5, 0.5, 0.0714], ["N", 0.6667, 0.8333, 0.0714], ["N", 0.5, 0.0, 0.0714], ["N", 0.6667, 0.3333, 0.0714], ["N", 0.8333, 0.6667, 0.0714], ["N", 0.8333, 0.1667, 0.0714], ["Ga", 0.0, 0.5, 0.1145], ["Ga", 0.1667, 0.8333, 0.1145], ["Ga", 0.0, 0.0, 0.1145], ["Ga", 0.1667, 0.3333, 0.1145], ["Ga", 0.3333, 0.6667, 0.1145], ["Ga", 0.3333, 0.1667, 0.1145], ["Ga", 0.5, 0.5, 0.1145], ["Ga", 0.6667, 0.8333, 0.1145], ["Ga", 0.5, 0.0, 0.1145], ["Ga", 0.6667, 0.3333, 0.1145], ["Ga", 0.8333, 0.6667, 0.1145], ["Ga", 0.8333, 0.1667, 0.1145], ["N", 0.1667, 0.6667, 0.1287], ["N", 0.3333, 1.0, 0.1287], ["N", 0.1667, 0.1667, 0.1287], ["N", 0.3333, 0.5, 0.1287], ["N", 0.5, 0.8333, 0.1287], ["N", 0.5, 0.3333, 0.1287], ["N", 0.6667, 0.6667, 0.1287], ["N", 0.8333, 1.0, 0.1287], ["N", 0.6667, 0.1667, 0.1287], ["N", 0.8333, 0.5, 0.1287], ["N", 0.0, 0.8333, 0.1287], ["N", 1.0, 0.3333, 0.1287], ["Ga", 0.1667, 0.6667, 0.1718], ["Ga", 0.3333, 1.0, 0.1718], ["Ga", 0.1667, 0.1667, 0.1718], ["Ga", 0.3333, 0.5, 0.1718], ["Ga", 0.5, 0.8333, 0.1718], ["Ga", 0.5, 0.3333, 0.1718], ["Ga", 0.6667, 0.6667, 0.1718], ["Ga", 0.8333, 1.0, 0.1718], ["Ga", 0.6667, 0.1667, 0.1718], ["Ga", 0.8333, 0.5, 0.1718], ["Ga", 0.0, 0.8333, 0.1718], ["Ga", 1.0, 0.3333, 0.1718], ["N", 0.0, 0.5, 0.1859], ["N", 0.1667, 0.8333, 0.1859], ["N", 0.0, 0.0, 0.1859], ["N", 0.1667, 0.3333, 0.1859], ["N", 0.3333, 0.6667, 0.1859], ["N", 0.3333, 0.1667, 0.1859], ["N", 0.5, 0.5, 0.1859], ["N", 0.6667, 0.8333, 0.1859], ["N", 0.5, 0.0, 0.1859], ["N", 0.6667, 0.3333, 0.1859], ["N", 0.8333, 0.6667, 0.1859], ["N", 0.8333, 0.1667, 0.1859], ["Ga", 0.0, 0.5, 0.2291], ["Ga", 0.1667, 0.8333, 0.2291], ["Ga", 0.0, 0.0, 0.2291], ["Ga", 0.1667, 0.3333, 0.2291], ["Ga", 0.3333, 0.6667, 0.2291], ["Ga", 0.3333, 0.1667, 0.2291], ["Ga", 0.5, 0.5, 0.2291], ["Ga", 0.6667, 0.8333, 0.2291], ["Ga", 0.5, 0.0, 0.2291], ["Ga", 0.6667, 0.3333, 0.2291], ["Ga", 0.8333, 0.6667, 0.2291], ["Ga", 0.8333, 0.1667, 0.2291], ["N", 0.1667, 0.6667, 0.2432], ["N", 0.3333, 1.0, 0.2432], ["N", 0.1667, 0.1667, 0.2432], ["N", 0.3333, 0.5, 0.2432], ["N", 0.5, 0.8333, 0.2432], ["N", 0.5, 0.3333, 0.2432], ["N", 0.6667, 0.6667, 0.2432], ["N", 0.8333, 1.0, 0.2432], ["N", 0.6667, 0.1667, 0.2432], ["N", 0.8333, 0.5, 0.2432], ["N", 0.0, 0.8333, 0.2432], ["N", 1.0, 0.3333, 0.2432], ["H", 0.3333, 1.0, 0.2657], ["H", 0.1667, 0.1667, 0.2657], ["H", 0.3333, 0.5, 0.2657], ["H", 0.5, 0.8333, 0.2657], ["H", 0.6667, 0.6667, 0.2657], ["H", 0.6667, 0.1667, 0.2657], ["H", 0.8333, 0.5, 0.2657], ["H", 0.0, 0.8333, 0.2657], ["H", 1.0, 0.3333, 0.2657], ["O", 0.1694, 0.328, 0.9608], ["O", 0.0, 0.5365, 0.6571], ["Tb", 0.5892, 0.9088, 0.8613], ["Lu", 0.9943, 0.6976, 0.6824], ["O", 0.8561, 0.6845, 0.9023], ["O", 0.9532, 0.8263, 0.8346], ["Tb", 0.2679, 0.2061, 0.811], ["Tb", 0.2809, 0.111, 0.742], ["Lu", 0.8724, 0.4468, 0.8651], ["Lu", 0.8862, 0.4698, 0.7508], ["Lu", 0.1676, 0.4767, 0.9331], ["O", 0.4956, 0.9976, 0.8977], ["Tb", 0.584, 0.8599, 0.7458], ["O", 0.7416, 0.3368, 0.7877], ["O", 0.5779, 0.1011, 0.8378], ["O", 0.3279, 0.6456, 0.9583], ["O", 0.6825, 0.3429, 0.9584], ["O", 0.3055, 0.1269, 0.8985], ["O", 0.494, 0.9916, 0.9602], ["O", 0.3289, 0.1453, 0.9587], ["O", 0.2615, 0.502, 0.841], ["Lu", 0.8335, 0.3279, 0.9327], ["O", 0.4509, 0.3419, 0.8412], ["O", 0.0957, 0.2995, 0.7214], ["Lu", 0.8349, 0.8815, 0.6843], ["Lu", 0.9252, 0.1283, 0.7413], ["Lu", 0.4282, 0.6167, 0.8091], ["O", 0.0041, 0.0006, 0.9606], ["O", 0.7693, 0.5294, 0.8376], ["O", 0.0174, 0.5039, 0.9016], ["O", 0.2555, 0.389, 0.7883], ["O", 0.3333, 0.1688, 0.6633], ["O", 0.0933, 0.1352, 0.8404], ["Lu", 0.0142, 0.6972, 0.8075], ["Tb", 0.1691, 0.1648, 0.934], ["Lu", 1.0, 0.8611, 0.748], ["O", 0.8092, 0.883, 0.7646], ["O", 0.1948, 0.8342, 0.7808], ["O", 0.8358, 0.6648, 0.9579], ["Tb", 0.6913, 0.1361, 0.6852], ["Tb", 0.657, 0.0077, 0.932], ["Lu", 0.2279, 0.7173, 0.7424], ["O", 0.0274, 0.5859, 0.7175], ["O", 0.8221, 0.1683, 0.9598], ["O", 0.4274, 0.8525, 0.7142], ["O", 0.1723, 0.8333, 0.9591], ["O", 0.0688, 0.538, 0.7769], ["O", 0.389, 0.7996, 0.8349], ["Tb", 0.3488, 0.4269, 0.8747], ["Tb", 0.495, 0.1767, 0.8727], ["O", 0.6598, 0.3112, 0.6617], ["O", 0.0077, 0.0217, 0.6584], ["Tb", 0.7338, 0.6785, 0.8635], ["O", 0.0407, 0.036, 0.7187], ["O", 0.1778, 0.818, 0.8956], ["O", 0.9976, 0.0111, 0.8995], ["O", 0.1762, 0.3653, 0.6591], ["Tb", 0.2301, 0.6734, 0.8688], ["Tb", 0.8506, 0.854, 0.9316], ["O", 0.3306, 0.5984, 0.8995], ["Lu", 0.6932, 0.6208, 0.7465], ["O", 0.2608, 0.5723, 0.7085], ["O", 0.5172, 0.5101, 0.958], ["O", 0.6477, 0.8242, 0.659], ["Tb", 0.3102, 0.4605, 0.7422], ["Tb", 0.3932, 0.9629, 0.8066], ["Lu", 0.0859, 0.4092, 0.8094], ["O", 0.861, 0.7424, 0.714], ["O", 0.057, 0.5874, 0.8389], ["O", 0.6716, 0.8389, 0.9592], ["O", 0.3885, 0.6933, 0.7686], ["Tb", 0.5022, 0.6657, 0.9314], ["Tb", 0.9218, 0.983, 0.8082], ["Tb", 0.4567, 0.6659, 0.6822], ["O", 0.3423, 0.3024, 0.7181], ["O", 0.6943, 0.357, 0.8963], ["O", 0.1849, 0.8895, 0.7219], ["Lu", 0.6096, 0.4113, 0.8073], ["O", 0.1162, 0.0518, 0.7776], ["O", 0.4341, 0.1931, 0.7795], ["O", 0.4954, 0.5017, 0.6619], ["O", 0.8018, 0.1709, 0.9007], ["O", 0.8796, 0.651, 0.7706], ["O", 0.2979, 0.0414, 0.8372], ["O", 0.7498, 0.9931, 0.7121], ["O", 0.9373, 0.1908, 0.787], ["Lu", 0.6624, 0.4879, 0.9307], ["O", 0.005, 0.4972, 0.9585], ["O", 0.5449, 0.6518, 0.7224], ["O", 0.5101, 0.9943, 0.6577], ["O", 0.8411, 0.7111, 0.6572], ["O", 0.6715, 0.8455, 0.9011], ["Lu", 0.3379, 0.985, 0.9323], ["O", 0.5909, 0.7201, 0.8399], ["Tb", 0.0227, 0.6798, 0.9303], ["Lu", 0.7573, 0.1676, 0.8108], ["Lu", 0.609, 0.2113, 0.7513], ["O", 0.1556, 0.3131, 0.9002], ["O", 0.9152, 0.3071, 0.8417], ["Lu", 0.5245, 0.3488, 0.6886], ["Tb", 0.0472, 0.4195, 0.6891], ["O", 0.7895, 0.0194, 0.8386], ["O", 0.4779, 0.1437, 0.7136], ["O", 0.5541, 0.5405, 0.784], ["O", 0.1757, 0.8358, 0.6581], ["O", 0.6668, 0.4264, 0.7314], ["O", 0.8723, 0.2095, 0.6599], ["Lu", 0.1621, 0.1942, 0.6842], ["Lu", 0.346, 0.9611, 0.6862], ["O", 0.8105, 0.2647, 0.7272], ["Tb", 0.1255, 0.9622, 0.8693], ["Tb", 0.9593, 0.1674, 0.874], ["O", 0.5537, 0.5391, 0.8967], ["O", 0.5915, 0.0306, 0.7752]]}, "structure_after_r2scan": {"lattice_angstrom": [[9.567, 5.524, 0.0], [-9.567, 5.524, 0.0], [0.0, 0.0, 45.349]], "sites_fractional": [["Ga", 0.9963, 0.5038, 0.6179], ["Ga", 0.1666, 0.8372, 0.6174], ["Ga", 0.0002, 0.0023, 0.6182], ["Ga", 0.1664, 0.3394, 0.6193], ["Ga", 0.3314, 0.6689, 0.6082], ["Ga", 0.333, 0.1678, 0.6214], ["Ga", 0.5037, 0.5008, 0.6212], ["Ga", 0.6646, 0.833, 0.6191], ["Ga", 0.5018, 0.0034, 0.6172], ["Ga", 0.6678, 0.3317, 0.6217], ["Ga", 0.832, 0.6718, 0.6181], ["Ga", 0.8408, 0.1734, 0.6198], ["N", 0.1647, 0.6694, 0.603], ["N", 0.3345, 0.0045, 0.6046], ["N", 0.1693, 0.1724, 0.6055], ["N", 0.3368, 0.5027, 0.6048], ["N", 0.5005, 0.8357, 0.6032], ["N", 0.5004, 0.3332, 0.6064], ["N", 0.6629, 0.6668, 0.6043], ["N", 0.8314, 0.0017, 0.605], ["N", 0.6713, 0.1693, 0.6049], ["N", 0.8281, 0.5009, 0.6049], ["N", 0.0014, 0.8373, 0.6035], ["N", 0.0025, 0.3399, 0.6041], ["Ga", 0.1636, 0.6668, 0.5599], ["Ga", 0.3334, 0.0016, 0.5617], ["Ga", 0.1676, 0.1671, 0.5622], ["Ga", 0.3342, 0.4972, 0.5609], ["Ga", 0.5031, 0.8363, 0.5601], ["Ga", 0.5004, 0.3328, 0.5629], ["Ga", 0.6659, 0.6662, 0.5618], ["Ga", 0.8332, 0.0007, 0.562], ["Ga", 0.6685, 0.1684, 0.562], ["Ga", 0.8312, 0.4995, 0.562], ["Ga", 0.9996, 0.8339, 0.5612], ["Ga", 0.0, 0.3337, 0.5615], ["N", 0.0, 0.5, 0.5473], ["N", 0.1667, 0.8333, 0.5473], ["N", 0.0, 0.0, 0.5473], ["N", 0.1667, 0.3333, 0.5473], ["N", 0.3333, 0.6667, 0.5473], ["N", 0.3333, 0.1667, 0.5473], ["N", 0.5, 0.5, 0.5473], ["N", 0.6667, 0.8333, 0.5473], ["N", 0.5, 0.0, 0.5473], ["N", 0.6667, 0.3333, 0.5473], ["N", 0.8333, 0.6667, 0.5473], ["N", 0.8333, 0.1667, 0.5473], ["Ga", 0.0, 0.5, 0.5042], ["Ga", 0.1667, 0.8333, 0.5042], ["Ga", 0.0, 0.0, 0.5042], ["Ga", 0.1667, 0.3333, 0.5042], ["Ga", 0.3333, 0.6667, 0.5042], ["Ga", 0.3333, 0.1667, 0.5042], ["Ga", 0.5, 0.5, 0.5042], ["Ga", 0.6667, 0.8333, 0.5042], ["Ga", 0.5, 0.0, 0.5042], ["Ga", 0.6667, 0.3333, 0.5042], ["Ga", 0.8333, 0.6667, 0.5042], ["Ga", 0.8333, 0.1667, 0.5042], ["N", 0.1667, 0.6667, 0.49], ["N", 0.3333, 1.0, 0.49], ["N", 0.1667, 0.1667, 0.49], ["N", 0.3333, 0.5, 0.49], ["N", 0.5, 0.8333, 0.49], ["N", 0.5, 0.3333, 0.49], ["N", 0.6667, 0.6667, 0.49], ["N", 0.8333, 1.0, 0.49], ["N", 0.6667, 0.1667, 0.49], ["N", 0.8333, 0.5, 0.49], ["N", 0.0, 0.8333, 0.49], ["N", 1.0, 0.3333, 0.49], ["Ga", 0.1667, 0.6667, 0.4469], ["Ga", 0.3333, 1.0, 0.4469], ["Ga", 0.1667, 0.1667, 0.4469], ["Ga", 0.3333, 0.5, 0.4469], ["Ga", 0.5, 0.8333, 0.4469], ["Ga", 0.5, 0.3333, 0.4469], ["Ga", 0.6667, 0.6667, 0.4469], ["Ga", 0.8333, 1.0, 0.4469], ["Ga", 0.6667, 0.1667, 0.4469], ["Ga", 0.8333, 0.5, 0.4469], ["Ga", 0.0, 0.8333, 0.4469], ["Ga", 1.0, 0.3333, 0.4469], ["N", 0.0, 0.5, 0.4328], ["N", 0.1667, 0.8333, 0.4328], ["N", 0.0, 0.0, 0.4328], ["N", 0.1667, 0.3333, 0.4328], ["N", 0.3333, 0.6667, 0.4328], ["N", 0.3333, 0.1667, 0.4328], ["N", 0.5, 0.5, 0.4328], ["N", 0.6667, 0.8333, 0.4328], ["N", 0.5, 0.0, 0.4328], ["N", 0.6667, 0.3333, 0.4328], ["N", 0.8333, 0.6667, 0.4328], ["N", 0.8333, 0.1667, 0.4328], ["Ga", 0.0, 0.5, 0.3896], ["Ga", 0.1667, 0.8333, 0.3896], ["Ga", 0.0, 0.0, 0.3896], ["Ga", 0.1667, 0.3333, 0.3896], ["Ga", 0.3333, 0.6667, 0.3896], ["Ga", 0.3333, 0.1667, 0.3896], ["Ga", 0.5, 0.5, 0.3896], ["Ga", 0.6667, 0.8333, 0.3896], ["Ga", 0.5, 0.0, 0.3896], ["Ga", 0.6667, 0.3333, 0.3896], ["Ga", 0.8333, 0.6667, 0.3896], ["Ga", 0.8333, 0.1667, 0.3896], ["N", 0.1667, 0.6667, 0.3755], ["N", 0.3333, 1.0, 0.3755], ["N", 0.1667, 0.1667, 0.3755], ["N", 0.3333, 0.5, 0.3755], ["N", 0.5, 0.8333, 0.3755], ["N", 0.5, 0.3333, 0.3755], ["N", 0.6667, 0.6667, 0.3755], ["N", 0.8333, 1.0, 0.3755], ["N", 0.6667, 0.1667, 0.3755], ["N", 0.8333, 0.5, 0.3755], ["N", 0.0, 0.8333, 0.3755], ["N", 1.0, 0.3333, 0.3755], ["H", 0.3333, 1.0, 0.353], ["H", 0.1667, 0.1667, 0.353], ["H", 0.3333, 0.5, 0.353], ["H", 0.5, 0.8333, 0.353], ["H", 0.6667, 0.6667, 0.353], ["H", 0.6667, 0.1667, 0.353], ["H", 0.8333, 0.5, 0.353], ["H", 0.0, 0.8333, 0.353], ["H", 1.0, 0.3333, 0.353], ["Ga", 0.0002, 0.4964, 0.0004], ["Ga", 0.1667, 0.8318, 0.0002], ["Ga", 0.001, 0.9983, 0.0012], ["Ga", 0.1677, 0.3301, 0.0011], ["Ga", 0.3313, 0.6621, 0.9993], ["Ga", 0.3341, 0.1615, 0.999], ["Ga", 0.5003, 0.4968, 0.9997], ["Ga", 0.6668, 0.8317, 0.001], ["Ga", 0.4983, 0.9968, 0.0007], ["Ga", 0.6665, 0.3297, 0.9999], ["Ga", 0.833, 0.6635, 0.0], ["Ga", 0.8322, 0.1637, 0.0006], ["N", 0.1663, 0.6639, 0.0139], ["N", 0.3324, 0.9964, 0.0147], ["N", 0.1689, 0.1641, 0.0145], ["N", 0.3348, 0.4979, 0.0143], ["N", 0.4982, 0.8288, 0.014], ["N", 0.4997, 0.33, 0.0135], ["N", 0.6672, 0.6646, 0.0141], ["N", 0.8334, 0.9982, 0.0146], ["N", 0.6651, 0.1638, 0.0145], ["N", 0.834, 0.4976, 0.014], ["N", 0.9993, 0.8299, 0.0143], ["N", 1.0, 0.3305, 0.0144], ["Ga", 0.1669, 0.6665, 0.057], ["Ga", 0.3332, 0.9999, 0.0572], ["Ga", 0.1675, 0.1665, 0.0572], ["Ga", 0.3339, 0.5001, 0.0571], ["Ga", 0.4994, 0.8326, 0.057], ["Ga", 0.4997, 0.3327, 0.0567], ["Ga", 0.6668, 0.6663, 0.0571], ["Ga", 0.8334, 1.0, 0.0574], ["Ga", 0.6663, 0.1665, 0.0572], ["Ga", 0.8334, 0.4998, 0.0571], ["Ga", 0.9999, 0.8327, 0.0572], ["Ga", 0.0, 0.333, 0.0573], ["N", 0.0, 0.5, 0.0714], ["N", 0.1667, 0.8333, 0.0714], ["N", 0.0, 0.0, 0.0714], ["N", 0.1667, 0.3333, 0.0714], ["N", 0.3333, 0.6667, 0.0714], ["N", 0.3333, 0.1667, 0.0714], ["N", 0.5, 0.5, 0.0714], ["N", 0.6667, 0.8333, 0.0714], ["N", 0.5, 0.0, 0.0714], ["N", 0.6667, 0.3333, 0.0714], ["N", 0.8333, 0.6667, 0.0714], ["N", 0.8333, 0.1667, 0.0714], ["Ga", 0.0, 0.5, 0.1145], ["Ga", 0.1667, 0.8333, 0.1145], ["Ga", 0.0, 0.0, 0.1145], ["Ga", 0.1667, 0.3333, 0.1145], ["Ga", 0.3333, 0.6667, 0.1145], ["Ga", 0.3333, 0.1667, 0.1145], ["Ga", 0.5, 0.5, 0.1145], ["Ga", 0.6667, 0.8333, 0.1145], ["Ga", 0.5, 0.0, 0.1145], ["Ga", 0.6667, 0.3333, 0.1145], ["Ga", 0.8333, 0.6667, 0.1145], ["Ga", 0.8333, 0.1667, 0.1145], ["N", 0.1667, 0.6667, 0.1287], ["N", 0.3333, 1.0, 0.1287], ["N", 0.1667, 0.1667, 0.1287], ["N", 0.3333, 0.5, 0.1287], ["N", 0.5, 0.8333, 0.1287], ["N", 0.5, 0.3333, 0.1287], ["N", 0.6667, 0.6667, 0.1287], ["N", 0.8333, 1.0, 0.1287], ["N", 0.6667, 0.1667, 0.1287], ["N", 0.8333, 0.5, 0.1287], ["N", 0.0, 0.8333, 0.1287], ["N", 1.0, 0.3333, 0.1287], ["Ga", 0.1667, 0.6667, 0.1718], ["Ga", 0.3333, 1.0, 0.1718], ["Ga", 0.1667, 0.1667, 0.1718], ["Ga", 0.3333, 0.5, 0.1718], ["Ga", 0.5, 0.8333, 0.1718], ["Ga", 0.5, 0.3333, 0.1718], ["Ga", 0.6667, 0.6667, 0.1718], ["Ga", 0.8333, 1.0, 0.1718], ["Ga", 0.6667, 0.1667, 0.1718], ["Ga", 0.8333, 0.5, 0.1718], ["Ga", 0.0, 0.8333, 0.1718], ["Ga", 1.0, 0.3333, 0.1718], ["N", 0.0, 0.5, 0.1859], ["N", 0.1667, 0.8333, 0.1859], ["N", 0.0, 0.0, 0.1859], ["N", 0.1667, 0.3333, 0.1859], ["N", 0.3333, 0.6667, 0.1859], ["N", 0.3333, 0.1667, 0.1859], ["N", 0.5, 0.5, 0.1859], ["N", 0.6667, 0.8333, 0.1859], ["N", 0.5, 0.0, 0.1859], ["N", 0.6667, 0.3333, 0.1859], ["N", 0.8333, 0.6667, 0.1859], ["N", 0.8333, 0.1667, 0.1859], ["Ga", 0.0, 0.5, 0.2291], ["Ga", 0.1667, 0.8333, 0.2291], ["Ga", 0.0, 0.0, 0.2291], ["Ga", 0.1667, 0.3333, 0.2291], ["Ga", 0.3333, 0.6667, 0.2291], ["Ga", 0.3333, 0.1667, 0.2291], ["Ga", 0.5, 0.5, 0.2291], ["Ga", 0.6667, 0.8333, 0.2291], ["Ga", 0.5, 0.0, 0.2291], ["Ga", 0.6667, 0.3333, 0.2291], ["Ga", 0.8333, 0.6667, 0.2291], ["Ga", 0.8333, 0.1667, 0.2291], ["N", 0.1667, 0.6667, 0.2432], ["N", 0.3333, 1.0, 0.2432], ["N", 0.1667, 0.1667, 0.2432], ["N", 0.3333, 0.5, 0.2432], ["N", 0.5, 0.8333, 0.2432], ["N", 0.5, 0.3333, 0.2432], ["N", 0.6667, 0.6667, 0.2432], ["N", 0.8333, 1.0, 0.2432], ["N", 0.6667, 0.1667, 0.2432], ["N", 0.8333, 0.5, 0.2432], ["N", 0.0, 0.8333, 0.2432], ["N", 1.0, 0.3333, 0.2432], ["H", 0.3333, 1.0, 0.2657], ["H", 0.1667, 0.1667, 0.2657], ["H", 0.3333, 0.5, 0.2657], ["H", 0.5, 0.8333, 0.2657], ["H", 0.6667, 0.6667, 0.2657], ["H", 0.6667, 0.1667, 0.2657], ["H", 0.8333, 0.5, 0.2657], ["H", 0.0, 0.8333, 0.2657], ["H", 1.0, 0.3333, 0.2657], ["O", 0.1682, 0.3246, 0.9606], ["O", 0.9995, 0.5342, 0.6571], ["Tb", 0.5685, 0.8875, 0.8618], ["Lu", 0.9916, 0.6934, 0.6827], ["O", 0.8471, 0.6727, 0.9028], ["O", 0.9384, 0.8122, 0.8351], ["Tb", 0.2575, 0.1953, 0.8104], ["Tb", 0.265, 0.0967, 0.7407], ["Lu", 0.8578, 0.4297, 0.8655], ["Lu", 0.8696, 0.4542, 0.7508], ["Lu", 0.1646, 0.4706, 0.9324], ["O", 0.4857, 0.9816, 0.8977], ["Tb", 0.5725, 0.8469, 0.7455], ["O", 0.7253, 0.3196, 0.7884], ["O", 0.56, 0.0762, 0.8379], ["O", 0.3213, 0.6393, 0.9586], ["O", 0.6811, 0.3396, 0.9592], ["O", 0.2969, 0.1102, 0.8987], ["O", 0.49, 0.9872, 0.9603], ["O", 0.3261, 0.1397, 0.9587], ["O", 0.2365, 0.485, 0.8404], ["Lu", 0.8281, 0.3198, 0.9333], ["O", 0.4448, 0.3288, 0.8407], ["O", 0.0862, 0.2866, 0.7214], ["Lu", 0.8286, 0.8717, 0.6843], ["Lu", 0.9176, 0.1143, 0.7415], ["Lu", 0.4038, 0.6014, 0.8086], ["O", 0.0011, 0.9971, 0.9608], ["O", 0.7591, 0.5195, 0.8379], ["O", 0.009, 0.4916, 0.9014], ["O", 0.243, 0.3798, 0.7884], ["O", 0.3264, 0.1619, 0.6631], ["O", 0.0806, 0.1187, 0.8398], ["Lu", 0.9908, 0.6783, 0.8083], ["Tb", 0.1667, 0.1595, 0.9334], ["Lu", 0.9889, 0.8437, 0.7488], ["O", 0.7963, 0.8659, 0.7644], ["O", 0.1664, 0.8186, 0.7801], ["O", 0.8329, 0.6601, 0.9586], ["Tb", 0.6824, 0.1205, 0.6854], ["Tb", 0.6517, 0.0, 0.9315], ["Lu", 0.2112, 0.7017, 0.7417], ["O", 0.01, 0.5708, 0.7176], ["O", 0.8168, 0.1611, 0.9603], ["O", 0.4197, 0.8398, 0.7126], ["O", 0.1658, 0.8278, 0.9594], ["O", 0.0546, 0.524, 0.7763], ["O", 0.3726, 0.7812, 0.8332], ["Tb", 0.3542, 0.4357, 0.8728], ["Tb", 0.4838, 0.1655, 0.8718], ["O", 0.6546, 0.3039, 0.662], ["O", 0.9991, 0.0163, 0.6582], ["Tb", 0.7261, 0.6725, 0.864], ["O", 0.034, 0.0226, 0.7184], ["O", 0.1682, 0.8068, 0.8959], ["O", 0.9915, 0.0047, 0.8997], ["O", 0.1723, 0.3621, 0.6595], ["Tb", 0.2146, 0.6604, 0.8682], ["Tb", 0.8456, 0.8469, 0.932], ["O", 0.3276, 0.5987, 0.8991], ["Lu", 0.6778, 0.6082, 0.7459], ["O", 0.2446, 0.5614, 0.7087], ["O", 0.5164, 0.5059, 0.959], ["O", 0.6402, 0.8186, 0.6593], ["Tb", 0.2983, 0.4492, 0.7418], ["Tb", 0.3747, 0.9454, 0.8053], ["Lu", 0.0654, 0.3915, 0.8085], ["O", 0.8494, 0.7295, 0.7144], ["O", 0.0383, 0.5703, 0.8388], ["O", 0.6678, 0.8342, 0.9597], ["O", 0.3725, 0.686, 0.7682], ["Tb", 0.4977, 0.6592, 0.9321], ["Tb", 0.9098, 0.9692, 0.8078], ["Tb", 0.441, 0.6549, 0.6816], ["O", 0.3326, 0.2924, 0.7176], ["O", 0.682, 0.3437, 0.8971], ["O", 0.1722, 0.8706, 0.7207], ["Lu", 0.6018, 0.4076, 0.8067], ["O", 0.1021, 0.0422, 0.7768], ["O", 0.4163, 0.1736, 0.779], ["O", 0.4909, 0.4941, 0.662], ["O", 0.7987, 0.1656, 0.901], ["O", 0.8563, 0.6308, 0.7714], ["O", 0.2868, 0.029, 0.8368], ["O", 0.7433, 0.9817, 0.7123], ["O", 0.9219, 0.1739, 0.7872], ["Lu", 0.6589, 0.4817, 0.931], ["O", 0.0022, 0.4891, 0.9587], ["O", 0.526, 0.6365, 0.7222], ["O", 0.5016, 0.9863, 0.657], ["O", 0.8393, 0.7066, 0.6572], ["O", 0.6676, 0.8362, 0.9011], ["Lu", 0.3315, 0.9756, 0.9322], ["O", 0.5409, 0.6672, 0.8456], ["Tb", 0.0161, 0.6703, 0.9307], ["Lu", 0.7378, 0.146, 0.8108], ["Lu", 0.593, 0.1953, 0.7515], ["O", 0.1574, 0.3102, 0.8992], ["O", 0.8961, 0.2884, 0.8413], ["Lu", 0.5165, 0.3386, 0.6887], ["Tb", 0.0306, 0.4053, 0.6893], ["O", 0.7694, 0.9925, 0.8385], ["O", 0.4655, 0.1312, 0.7133], ["O", 0.5413, 0.5362, 0.7842], ["O", 0.1703, 0.8307, 0.6575], ["O", 0.65, 0.4111, 0.7323], ["O", 0.8664, 0.2038, 0.6601], ["Lu", 0.1545, 0.187, 0.6837], ["Lu", 0.3389, 0.9509, 0.6858], ["O", 0.7977, 0.2503, 0.7277], ["Tb", 0.1155, 0.9501, 0.8692], ["Tb", 0.9565, 0.1618, 0.8739], ["O", 0.5489, 0.5314, 0.8985], ["O", 0.5761, 0.0147, 0.7751]]}, "definitions": "The barrier for holes is the channel's valence edge less the insulator's, and that for electrons is the insulator's conduction edge less the channel's. By our own rule, the glass's valence edge passes over one filled level for every 20 anions, which in oxides usually puts it 0.2 to 0.7 eV under the highest, and with nitrogen can put it further. Its conduction edge passes over up to as many empty levels that are spread over fewer than ten atoms.", "run_times": ["r²SCAN and HSE06 on the channel's crystal in our DFT code (4 atoms): 11 s on 16 vCPUs (Intel Xeon).", "melt, quench and vibrations of the glass with PET-MAD, 6 runs (100 atoms): 1,041 to 2,554 s each on 4 vCPUs (AMD EPYC).", "r²SCAN relaxation of the glass in our DFT code, 6 runs (100 atoms): 253 to 709 s each on 16 vCPUs (Intel Xeon).", "levels of the glass in our DFT code, once with HSE06 and twice with dielectric-dependent PBE0, 6 runs (100 atoms): 587 to 785 s each on 16 vCPUs (Intel Xeon).", "melt and quench of the insulator on the channel with PET-MAD, 10 runs (282 atoms): 692 to 1,531 s each on 16 vCPUs (AMD EPYC, Intel Xeon).", "r²SCAN relaxation of the stack in our DFT code, 10 runs (372 atoms): 395 to 1,055 s each on 16 vCPUs (Intel Xeon)."]}